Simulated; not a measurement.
{"material": "AlN with Zn on 16.7% of the cation sites and Zr on 16.7% of the cation sites, as a (0001) film at +3% biaxial strain", "series": ["AlN with 8 X on cation sites and 8 Zr on cation sites, in a cell of 48 formula units, as a film at +3% strain: the element X changes", "AlN with 8 Zn on cation sites and 8 X on cation sites, in a cell of 48 formula units, as a film at +3% strain: the element X changes", "AlN with n Zn on cation sites and n Zr on cation sites, in a cell of 48 formula units, as a film at +3% strain: the number n changes", "AlN with 8 Zn on cation sites and 8 Zr on cation sites, in a cell of 48 formula units, as a film: the strain changes"], "method": "Plane-wave PAW DFT in our DFT code, with static nuclei, in a neutral periodic cell of 48 formula units, Al32Zn8Zr8N48. Structures were searched with the learned potential PET-MAD, which also proposed the steps, and relaxed on r²SCAN+rVV10's forces at the k-point (¼, ¼, ¼). Values in r²SCAN, PBEsol and LDA are each relaxed again in that functional, on its own lattice, and HSE06's are single points on the r²SCAN+rVV10 structures. Energies, gaps and charges are taken on four k-points that include Γ, after a search for lower electronic states, which also tries spin in the main method, and in the others if the gap is narrow. A gap is between the last filled and the first empty level there, a defect's included. The smooth cutoff is centred at 570 eV, or 510 eV in HSE06. The film is a bulk cell with no surfaces, whose plane is held at this strain from the same composition's stress-free wurtzite phase (positive is tensile). Its height is free. The cations are in one fixed quasi-random arrangement. Coordinations are Hoppe's effective ones, with their weighted bond lengths. The dopants' and vacancies' sites aren't searched again in the reversed state, so it can differ in energy. Uniform reversal is a climbing elastic band on which the columns of atoms along c are held in step. The atoms are otherwise free. A barrier is its top over the starting state. That top wasn't tested for a second unstable direction, so a lower way may lie beside it. The polarisation is half the charge that a reversal moves along c, by Berry phases. Those phases, and the images' and the reversed state's energies, are at (¼, ¼, ¼). The steepest slope is the field along c at which the band's own path would run downhill throughout. Nothing is relaxed in a field, so it only estimates the intrinsic coercive field. Real films switch by nuclei and moving walls, at lower fields. The free path holds no atoms, and its barrier depends on the cell's size. It was searched with PET-MAD, on which its way between the saddles rests. The other methods have only the saddle that is highest in the main one.", "known_errors": ["The checks against measurements give mean differences, for r²SCAN+rVV10 unless another method is named. Our marks were set beforehand. A value's is in brackets, and changes between compositions or stresses have to be within 50% of their size, with 80% going the right way.", "The polarisation, against the remanent one of AlScN, AlBN, AlYN, AlGdN, GaScN and ZnMgO films: 7% off on 15 values (mark 10%); the changes are 37% off; 6 of 6 go the right way. This met our marks.", "The steepest slope of a uniform reversal's energy against its polarisation, in stress-free cells, against alloy films' coercive fields: 4.0 times as large on 9 values (mark 50%). This missed our marks. In clamped AlScN it's 6 times. Films switch by nuclei and moving walls.", "That slope's relative changes, against those of coercive fields: the changes are 39% off; 12 of 14 go the right way. This met our marks.", "Barriers have no measured values. Other dopants weren't checked, nor the effects of vacancies.", "VASP's r²SCAN+rVV10 differs by 1% on 6 barriers (of 228 meV per formula unit on average).", "In undoped crystals, on 24 barriers (of 409 meV per formula unit on average), the differences from the RPA are 3% for r²SCAN+rVV10, 4% for r²SCAN, 8% for PBEsol, 4% for LDA and 2% for HSE06.", "The free path is searched twice, the second time harder, and the lower sound one is kept. ", "Our DFT code warns that the Berry phases' mesh is coarse, but 2×2×4 k-points changed 7 polarisations by 0.2% at most.", "Another quasi-random arrangement of the dopants changed 12 uniform barriers by 4% on average, and 19 meV per formula unit at most."], "starting_state": {"r²SCAN+rVV10": {"a_A": 3.317, "c_A": 4.909, "c_over_a": 1.48, "mean_u": 0.4013, "least_and_most_buckling_of_a_column_A": [0.27, 0.6], "volume_per_cation_site_A3": 23.39, "by_element": {"Al": {"coordination": 3.9, "bond_A": 1.922, "bader_charge_e": 2.49}, "Zn": {"coordination": 3.9, "bond_A": 2.066, "bader_charge_e": 1.09}, "Zr": {"coordination": 4.1, "bond_A": 2.092, "bader_charge_e": 2.31}, "N": {"coordination": 3.8, "bond_A": 1.963, "bader_charge_e": -2.23}}, "mean_stress_in_the_plane_GPa": 9.2}, "gap_eV": {"r²SCAN+rVV10": 2.04, "HSE06": 2.86}}, "uniform_reversal": {"by the layered hexagonal structure": {"motion": "Each buckled layer flattens, and buckles the other way.", "barrier_meV_per_formula_unit": {"r²SCAN+rVV10": 150.8, "r²SCAN": 158.7, "PBEsol": 120.7, "LDA": 120.9, "HSE06": 151.2}, "polarisation_uC_per_cm2": {"r²SCAN+rVV10": 101.6, "r²SCAN": 102.2, "PBEsol": 99.0, "LDA": 99.7}, "steepest_slope_as_a_field_there_and_back_MV_per_cm": {"r²SCAN+rVV10": [16.6, 15.8], "r²SCAN": [17.2, 16.5], "PBEsol": [13.7, 13.2], "LDA": [13.9, 13.4]}, "reversed_state's_energy_meV_per_formula_unit": {"r²SCAN+rVV10": -6.8, "r²SCAN": -6.6, "PBEsol": -6.5, "LDA": -6.7}, "r²SCAN+rVV10": {"anions'_mean_travel_against_the_cations_A": 0.971, "effective_charge_of_an_anion_over_that_travel_e": -3.06, "images": {"charge_switched_uC_per_cm2": [0.0, 7.8, 18.3, 31.8, 49.4, 72.7, 98.7, 127.3, 150.6, 169.6, 184.5, 195.3, 203.1], "energy_meV_per_formula_unit": [0.0, 8.6, 32.2, 64.5, 101.3, 136.5, 150.9, 133.7, 97.7, 58.2, 23.9, 1.1, -6.8], "largest_force_left_eV_per_A": 0.06}}, "top": {"r²SCAN+rVV10": {"a_A": 3.317, "c_A": 4.471, "c_over_a": 1.348, "mean_u": 0.4977, "least_and_most_buckling_of_a_column_A": [-0.02, 0.03], "volume_per_cation_site_A3": 21.3, "by_element": {"Al": {"coordination": 3.9, "bond_A": 1.91, "bader_charge_e": 2.52}, "Zn": {"coordination": 3.9, "bond_A": 2.026, "bader_charge_e": 1.12}, "Zr": {"coordination": 4.5, "bond_A": 2.079, "bader_charge_e": 2.3}, "N": {"coordination": 3.9, "bond_A": 1.949, "bader_charge_e": -2.25}}, "mean_stress_in_the_plane_GPa": -8.4}, "gap_eV": {"r²SCAN+rVV10": 0.84, "HSE06": 1.64}}}}, "lowest_free_path_found": {"search": "PET-MAD relaxed 10 paths, towards 1 reversed state. The one that was kept, by its r²SCAN+rVV10 top, began as the route by the layered hexagonal structure, taken by single columns. It has 16 high summits in PET-MAD, of which r²SCAN+rVV10 refined 2.", "barrier_meV_per_formula_unit": {"r²SCAN+rVV10": 57.4, "r²SCAN": 56.1, "PBEsol": 54.3, "LDA": 55.4, "HSE06": 56.4}, "r²SCAN+rVV10": {"barrier_eV_per_cell": 2.76, "barrier_over_the_lowest_uniform_one": 0.38, "columns_at_the_top": {"under a fifth of the way": 7, "on their way": 1, "over four fifths of the way": 16}}, "top": {"r²SCAN+rVV10": {"a_A": 3.317, "c_A": 4.909, "c_over_a": 1.48, "mean_u": 0.5306, "least_and_most_buckling_of_a_column_A": [-0.58, 0.56], "volume_per_cation_site_A3": 23.39, "by_element": {"Al": {"coordination": 3.9, "bond_A": 1.915, "bader_charge_e": 2.49}, "Zn": {"coordination": 3.9, "bond_A": 2.065, "bader_charge_e": 1.08}, "Zr": {"coordination": 4.2, "bond_A": 2.098, "bader_charge_e": 2.32}, "N": {"coordination": 3.8, "bond_A": 1.957, "bader_charge_e": -2.23}}, "mean_stress_in_the_plane_GPa": 7.5}, "gap_eV": {"r²SCAN+rVV10": 1.96, "HSE06": 2.78}}}, "changes": {"from": "AlN with Zn on 16.7% of the cation sites and Zr on 16.7% of the cation sites, as a (0001) film at 0% biaxial strain", "the barrier to uniform reversal by the layered hexagonal structure, in meV per formula unit": {"r²SCAN+rVV10": -162.4, "r²SCAN": -159.0, "PBEsol": -156.6, "LDA": -162.8, "HSE06": -159.9, "methods_agree_on_the_sign": "yes"}, "the barrier on the lowest free path found, in meV per formula unit": {"r²SCAN+rVV10": -15.9, "r²SCAN": -15.0, "PBEsol": -14.6, "LDA": -15.1, "HSE06": -14.7, "methods_agree_on_the_sign": "yes"}, "the polarisation that reverses by the layered hexagonal structure, in μC/cm²": {"r²SCAN+rVV10": -17.4, "r²SCAN": -16.8, "PBEsol": -18.8, "LDA": -19.5, "methods_agree_on_the_sign": "yes"}}, "r²SCAN+rVV10_structure_at_the_top_by_the_layered_hexagonal_structure": {"cell_A": [[9.951, 0.0, 0.0], [0.0, 11.491, 0.0], [0.0, 0.0, 8.943]], "fractional_positions": {"Al": "0.9935 0.0112 0.9754; 0.1624 0.2452 0.9782; 0.9977 0.1641 0.2299; 0.9885 0.0061 0.4774; 0.1606 0.2460 0.4755; 0.9989 0.1675 0.7229; 0.1629 0.4085 0.7242; 0.9990 0.6750 0.2332; 0.1661 0.9339 0.2304; 0.9954 0.4991 0.4829; 0.9907 0.6690 0.7198; 0.1628 0.9344 0.7217; 0.3295 0.1665 0.2342; 0.5020 0.4048 0.2254; 0.5042 0.2436 0.4797; 0.3387 0.4950 0.9664; 0.5059 0.7505 0.9464; 0.4985 0.9256 0.2280; 0.5112 0.7545 0.5018; 0.5011 0.9210 0.7243; 0.8310 0.2423 0.9602; 0.6656 0.1567 0.2341; 0.6691 0.9945 0.4771; 0.8301 0.2432 0.4924; 0.6684 0.1571 0.7169; 0.8329 0.4119 0.7212; 0.6631 0.4991 0.9513; 0.8346 0.9247 0.2166; 0.6688 0.5002 0.5002; 0.8314 0.7581 0.4843; 0.6750 0.6688 0.7268; 0.8323 0.9209 0.7370", "Zn": "0.1654 0.4094 0.2306; 0.3373 0.0018 0.9733; 0.3416 0.0091 0.4798; 0.3266 0.1611 0.7190; 0.5047 0.4097 0.7263; 0.3358 0.6664 0.7257; 0.6627 0.9932 0.9763; 0.8282 0.7589 0.9687", "Zr": "0.0030 0.4973 0.9735; 0.1682 0.7646 0.9647; 0.1666 0.7610 0.4838; 0.4983 0.2441 0.9630; 0.3421 0.6652 0.2195; 0.3374 0.4878 0.4894; 0.8283 0.4067 0.2349; 0.6743 0.6711 0.2196", "N": "0.9982 0.0048 0.2252; 0.1567 0.2423 0.2271; 0.9937 0.1681 0.4789; 0.1494 0.4115 0.4911; 0.9953 0.0057 0.7246; 0.1557 0.2497 0.7240; 0.9954 0.1729 0.9711; 0.1787 0.4103 0.9598; 0.9979 0.5126 0.2283; 0.1603 0.7611 0.2253; 0.9913 0.6617 0.4788; 0.1521 0.9313 0.4738; 0.9951 0.5016 0.7251; 0.1529 0.7602 0.7232; 0.9968 0.6709 0.9723; 0.1536 0.9341 0.9753; 0.3336 0.0012 0.2320; 0.5067 0.2433 0.2273; 0.3322 0.1871 0.4559; 0.5192 0.4081 0.4634; 0.3328 0.9901 0.7189; 0.5080 0.2401 0.7188; 0.3204 0.1697 0.9959; 0.5032 0.4246 0.9855; 0.3410 0.4883 0.2227; 0.5067 0.7636 0.2229; 0.3493 0.6699 0.4670; 0.5095 0.9103 0.4782; 0.3272 0.4933 0.7256; 0.5123 0.7508 0.7231; 0.3452 0.6609 0.9779; 0.4981 0.9057 0.9708; 0.6669 0.9970 0.2424; 0.8301 0.2335 0.2276; 0.6691 0.1630 0.4771; 0.8325 0.4133 0.4823; 0.6688 0.9971 0.7084; 0.8311 0.2489 0.7213; 0.6772 0.1618 0.9716; 0.8211 0.4074 0.9703; 0.6564 0.4940 0.2247; 0.8470 0.7620 0.2423; 0.6698 0.6636 0.4788; 0.8359 0.9184 0.4755; 0.6780 0.5040 0.7237; 0.8336 0.7541 0.7096; 0.6635 0.6606 0.9680; 0.8413 0.9237 0.9748"}}, "run_times": ["one route's r²SCAN+rVV10 relaxations and elastic bands in our DFT code, with starts and steps from PET-MAD (96 atoms): 872 s on 8 vCPUs (AMD EPYC 9755).", "a search for paths with PET-MAD, and its r²SCAN+rVV10 saddles in our DFT code, 2 runs (96 atoms): 2,756 to 8,346 s each on 16 vCPUs (AMD EPYC 9755).", "r²SCAN+rVV10 single points in our DFT code, with a search for lower electronic states and Bader charges (96 atoms): 1,015 s on 8 vCPUs (AMD EPYC 9755).", "the phases, bands and saddle relaxed again in r²SCAN, in our DFT code, with steps from PET-MAD (96 atoms): 452 s on 8 vCPUs (AMD EPYC 9755).", "r²SCAN single points in our DFT code, with a search for lower electronic states (96 atoms): 277 s on 8 vCPUs (AMD EPYC 9755).", "the phases, bands and saddle relaxed again in PBEsol, in our DFT code, with steps from PET-MAD (96 atoms): 426 s on 8 vCPUs (AMD EPYC 9755).", "PBEsol single points in our DFT code, with a search for lower electronic states (96 atoms): 314 s on 8 vCPUs (AMD EPYC 9755).", "the phases, bands and saddle relaxed again in LDA, in our DFT code, with steps from PET-MAD (96 atoms): 317 s on 8 vCPUs (AMD EPYC 9755).", "LDA single points in our DFT code, with a search for lower electronic states (96 atoms): 216 s on 8 vCPUs (AMD EPYC 9755).", "HSE06 single points in our DFT code, with a search for lower electronic states (96 atoms): 56 s on one H100.", "r²SCAN+rVV10 single points in our DFT code, with a search for lower electronic states and Berry phases (96 atoms): 561 s on 8 vCPUs (AMD EPYC 9755).", "r²SCAN single points in our DFT code, with a search for lower electronic states and Berry phases (96 atoms): 471 s on 8 vCPUs (AMD EPYC 9755).", "PBEsol single points in our DFT code, with a search for lower electronic states and Berry phases (96 atoms): 136 s on 8 vCPUs (AMD EPYC 9755).", "LDA single points in our DFT code, with a search for lower electronic states and Berry phases (96 atoms): 127 s on 8 vCPUs (AMD EPYC 9755)."]}